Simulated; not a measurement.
{"formula": "Ag6InF12", "space_group": "R-3", "property": "orbital make-up of the electronic states", "method": {"name": "r²SCAN, with Löwdin's projections of the states", "program": "our DFT code", "known_error": "In our tests on 61 crystals, our DFT code and VASP agreed within 0.05 eV on a centre and 1 point on a share nine times in ten, but another choice of orbitals often changes a share by 10 to 60% of itself, and typically moves a centre by 0.1 eV, or by 0.3 for an early metal's d and 0.7 for a metal's p."}, "notes": ["Our DFT code projects the states on free atoms' orbitals, made orthogonal by Löwdin's method, and our own script averages over energy, so counts and shares are approximate.", "A shell's centre is the mean energy of the middle 80% of its filled states, over all its element's atoms, and its marks are the means around their 10% and 90% points. Its count includes its share of the bonds, so a formally empty shell has one too.", "What a shell has below the lowest energy that is counted, as in the 2s bands of N, O and F, is left out, so its count can be short.", "Energies are from the valence-band top, and states are counted down to −12 eV, or −17 for In 5s. A shell may have gaps between its marks, so its centre is a mean and needn't be a level. Weight in a distant band can pull a mark far out, and the centre too.", "The shares of the highest filled and the lowest empty state are means over any states that are degenerate with them. Those within 0.3 eV can differ, since a flatter band nearby can outweigh that state.", "The rest of the states lies in shells that aren't named, such as most elements' outer s, or in no orbital, as between the atoms. Most metals' empty p shells aren't projected on, so their neighbours' counts and shares take in part of that weight.", "These states are calculated without spin–orbit coupling, which would split In 5p.", "The remaining notes are on the crystal's structure and ground state.", "r²SCAN can choose the wrong magnetic order, or give one to a crystal that really has none."], "caution": "The crystal's structure or ground state is in some doubt; see the notes after the results.", "structure": {"cell": {"a": 10.173, "c": 9.447}, "sites": [["Ag", "18f", 0.0419, 0.2528, 0.6503], ["In", "3a", 0, 0, 0], ["F", "18f", 0.0141, 0.2287, 0.3984], ["F", "18f", 0.0386, 0.188, 0.8814]], "relaxed_in": "r²SCAN", "starting_structure": "a calculated one from the Alexandria database"}, "values": {"filled_shells": {"Ag 4d": {"electrons_per_atom": 9.6, "centre_eV": -1.92, "lower_mark_eV": -4.5, "upper_mark_eV": -0.8}, "In 5s": {"electrons_per_atom": 0.4, "centre_eV": -6.42, "lower_mark_eV": -6.6, "upper_mark_eV": -3.9}, "In 5p": {"electrons_per_atom": 0.5, "centre_eV": -4.79, "lower_mark_eV": -5.5, "upper_mark_eV": -2.5}, "F 2p": {"electrons_per_atom": 5.6, "centre_eV": -4.02, "lower_mark_eV": -5.4, "upper_mark_eV": -1.7}}, "shares_within_0.3_eV_of_the_valence_band_top_percent": {"Ag 4d": 70, "F 2p": 28, "the rest": 2}, "shares_within_0.3_eV_of_the_conduction_band_bottom_percent": {"Ag 4d": 66, "F 2p": 31, "the rest": 3}, "shares_of_the_highest_filled_state_percent": {"Ag 4d": 69, "F 2p": 29, "the rest": 2}, "shares_of_the_lowest_empty_state_percent": {"Ag 4d": 68, "F 2p": 29, "the rest": 3}, "other_spins_edge_below_the_valence_band_top_eV": 0.38, "other_spins_edge_above_the_conduction_band_bottom_eV": 1.9, "top_and_bottom_have_opposite_spins": false}, "ground_state": {"method": "r²SCAN", "program": "our DFT code", "energy_above_hull_meV_per_atom": 9, "magnetic_order": "ferromagnetic"}, "notes_on_the_results": {"notes": ["The remaining notes are on the crystal's structure and ground state.", "Without a U, the gap in r²SCAN of a compound with moments on an open d shell can be several times too narrow."]}, "run_times": {"this_property": ["Our DFT code, r²SCAN single point with density of states (19 atoms, 5×5×5 k-mesh, 9×9×9 k-mesh for the density of states, spin-polarised): 53 s on 16 vCPUs (AMD EPYC)."]}}